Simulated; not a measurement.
{"formula": "YSc2Fe", "space_group": "P2_1/m", "property": "core-level shift in X-ray photoemission", "of": {"line": "Y 3d", "reference": "yttrium, in space group 194"}, "method": {"name": "r²SCAN without spin–orbit coupling, with a core electron lifted to the Fermi level on one atom in a supercell of 64 atoms, and the valence electrons relaxed (ΔSCF). Our own script subtracts the reference crystal's result", "program": "VASP 6.6.1", "known_error": "Our only tests on magnets were ten lines of Fe, Co, Ni, NiO, Co₃Sn₂S₂, CuBi₂O₄ and VN (to which r²SCAN gives moments), of which divalent Cu's lay 1.5 eV below the measured one, and the others from 0.7 below to 0.4 above, while in ionic oxides without moments most lines were about 1 eV too high."}, "notes": ["The sites of Y are numbered as the structure lists them, and a value without a site is the mean over its atoms.", "A positive shift is a higher binding energy than the reference's. The initial-state part is from the level's depth in the ground state, and the screening part is positive where the hole is screened less well than in the reference. Satellites, vibrations and surfaces are left out.", "The level's depth is from the crystal's own cell, and the screening part from two runs of the supercell with the same settings, with the hole and without. There the hole's atom is a species of its own, and the others may have softer PAW files.", "The reference was calculated at its measured structure.", "The remaining notes are on the crystal's structure and ground state.", "r²SCAN puts the magnetic metals Cr, Fe and Co too low in energy beside many of their compounds, so one that has been made can seem unstable, most of all where that element is among its competing phases.", "A non-collinear magnetic order, of which none was calculated, may be lower.", "r²SCAN can give a metal moments that are too large, or that the real one lacks, and can choose the wrong order."], "caution": "The crystal's structure or ground state is in some doubt; see the notes after the results.", "values": {"binding_energy_from_the_fermi_level_eV": 155.58, "binding_energy_shift_eV": -0.22, "initial_state_part_eV": -0.34, "screening_part_eV": 0.12, "binding_energy_from_the_fermi_level_by_site_eV": {"Y1": 155.79, "Y2": 155.37}, "binding_energy_shift_by_site_eV": {"Y1": -0.01, "Y2": -0.43}, "initial_state_part_by_site_eV": {"Y1": -0.13, "Y2": -0.55}, "screening_part_by_site_eV": {"Y1": 0.13, "Y2": 0.12}, "counted_from": "the Fermi level", "reference_counted_from": "the Fermi level"}, "structure": {"cell": {"a": 5.895, "b": 8.528, "c": 7.368, "beta": 92.69}, "sites": [["Y", "2e", 0.1143, 0.25, 0.0297], ["Y", "2e", 0.3801, 0.25, 0.5398], ["Sc", "4f", 0.1542, 0.5635, 0.3439], ["Sc", "4f", 0.3716, 0.5596, 0.813], ["Fe", "2e", 0.5987, 0.25, 0.8896], ["Fe", "2e", 0.9307, 0.25, 0.3693]], "relaxed_in": "r²SCAN", "starting_structure": "a calculated one from the Alexandria database"}, "ground_state": {"method": "r²SCAN", "program": "our DFT code", "energy_above_hull_meV_per_atom": 142, "magnetic_order": "antiferromagnetic"}, "notes_on_the_results": {"notes": ["The spins were started in the crystal's antiferromagnetic order. The reference, yttrium, is calculated with no moments allowed, so any shift includes what the moments themselves do.", "The remaining notes are on the crystal's structure and ground state.", "The crystal's relaxation began in space group Pnma with 16 atoms in the primitive cell, and didn't keep that symmetry.", "Against the structure on which the magnetic orders were first compared, the lowest one's relaxation strains the crystal by up to 2.8% and shifts atoms by up to 0.19 Å."]}, "run_times": {"this_property": ["VASP, r²SCAN ground state with its core levels, 2 runs: 54 s (2 atoms, 3,888 k-points) and 9.5 h (32 atoms, 120 k-points, spin-polarised) on 16 vCPUs (Intel Xeon).", "VASP, r²SCAN ΔSCF core-level binding energy from a ground state and a core-hole run, 3 runs: from 9.4 min (36 atoms, 3×3×3 k-mesh) to 2.6 h (64 atoms, 24 k-points, spin-polarised) on 16 vCPUs, summing to 4.5 h.", "Together these used 224 vCPU-hours.", "Its runs, timed or not, include those on its reference."]}}